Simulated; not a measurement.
{"formula": "SrSeO4", "space_group": "P2_1/c", "property": "dielectric response", "method": {"name": "r²SCAN perturbation theory, at 0 K", "program": "dft", "known_error": "In our tests against measurements, in r²SCAN, electronic permittivities of main-group and closed-shell compounds were typically 4% too high (65 crystals), and static ones under 20 were 4% off (85, mostly measured at room temperature)."}, "notes": ["The indices and the reflectance, at normal incidence, hold well below the gap and above the vibrations, and the polarisability is by Clausius and Mossotti's relation. A single permittivity is a mean over directions, and the single index and the reflectance follow from the mean electronic permittivity. The principal indices are listed lowest first, and the birefringence is their spread.", "Tensors have x along a and y in the plane of a and b, and a Born tensor is that of the atom at its site's listed position, with a row for each direction of the field. An element's sites are numbered in the structure's order.", "The listed frequencies are harmonic, at Γ and transverse, with each degenerate set given once. Stability away from Γ wasn't calculated.", "The remaining notes are on the crystal's structure and ground state.", "The gap in r²SCAN is typically 20 to 30% too narrow, by our tests."], "values": {"static_permittivity": 8.21, "electronic_permittivity": 2.85, "ionic_permittivity": 5.36, "refractive_index": 1.69, "principal_refractive_indices": [1.672, 1.677, 1.718], "birefringence": 0.046, "reflectance_below_the_gap": 0.066, "electronic_polarisability_Å3_per_formula_unit": 7.96, "static_permittivity_tensor": [[9.42, 0, 0.51], [0, 7.39, 0], [0.51, 0, 7.83]], "electronic_permittivity_tensor": [[2.95, 0, 0.01], [0, 2.79, 0], [0.01, 0, 2.81]], "born_charges_e": [{"site": "Sr", "mean": 2.64, "tensor": [[2.68, 0.29, 0], [-0.01, 2.63, -0.08], [-0.02, -0.18, 2.62]]}, {"site": "Se", "mean": 3.32, "tensor": [[3.57, -0.14, -0.04], [-0.03, 3.21, 0.12], [-0.02, 0.07, 3.19]]}, {"site": "O1", "mean": -1.54, "tensor": [[-1.46, -0.45, -0.15], [-0.46, -1.78, -0.16], [-0.13, -0.11, -1.38]]}, {"site": "O2", "mean": -1.49, "tensor": [[-1.67, -0.36, 0.11], [-0.47, -1.82, 0.13], [0.13, 0.2, -0.99]]}, {"site": "O3", "mean": -1.48, "tensor": [[-1.6, 0.25, 0.38], [0.19, -1.19, -0.36], [0.41, -0.26, -1.64]]}, {"site": "O4", "mean": -1.45, "tensor": [[-1.52, 0.09, -0.3], [0.13, -1.05, 0.31], [-0.36, 0.33, -1.79]]}], "infrared_active_frequencies_cm-1": [78, 83, 101, 113, 116, 124, 134, 148, 152, 153, 175, 183, 184, 198, 214, 308, 311, 364, 384, 394, 401, 422, 422, 441, 464, 834, 834, 859, 860, 872, 877, 902, 907], "permittivity_that_each_adds": [0.07, 0.47, 0.12, 0.71, 0.0, 0.43, 0.16, 0.74, 0.42, 0.96, 0.01, 0.07, 0.13, 0.01, 0.04, 0.01, 0.0, 0.14, 0.01, 0.07, 0.2, 0.01, 0.0, 0.2, 0.0, 0.1, 0.03, 0.03, 0.04, 0.1, 0.0, 0.08, 0.01], "other_optical_frequencies_cm-1": [63, 72, 79, 89, 96, 108, 112, 116, 124, 129, 131, 149, 152, 170, 171, 193, 200, 210, 315, 330, 366, 385, 395, 414, 414, 435, 454, 460, 845, 851, 860, 869, 875, 888, 896, 902], "highest_polar_longitudinal_frequency_cm-1": 950}, "structure": {"cell": {"a": 6.871, "b": 7.355, "c": 8.665, "beta": 127.03}, "sites": [["Sr", "4e", 0.1787, 0.1567, 0.2795], ["Se", "4e", 0.3085, 0.665, 0.1935], ["O", "4e", 0.1165, 0.6621, 0.6148], ["O", "4e", 0.1913, 0.5047, 0.2469], ["O", "4e", 0.3287, 0.6099, 0.0194], ["O", "4e", 0.4108, 0.2152, 0.1241]], "relaxed_in": "r²SCAN", "starting_structure": "a measured one from the Crystallography Open Database"}, "ground_state": {"method": "r²SCAN", "program": "dft", "energy_above_hull_meV_per_atom": 0, "magnetic_order": "none"}, "notes_on_the_results": {"notes": ["Of the 5.36 that the ions add to the mean permittivity, 0.96 comes from the vibration at 153 cm⁻¹ (kinetic energy 70% Sr and 21% O), 0.74 from that at 148 cm⁻¹ (48% O, 38% Sr and 14% Se) and 0.71 from that at 113 cm⁻¹ (76% O and 21% Sr). The lowest vibration that adds 0.1 or more is at 83 cm⁻¹ (45% Sr, 31% O and 24% Se), and adds 0.47. The polar vibrations' mean frequency, weighted by what each adds and taken over inverse squares, is 138 cm⁻¹.", "The lowest optical vibration's kinetic energy is 47% Sr and 43% O, and the highest one's 79% O and 21% Se.", "The structure's symmetry forbids piezoelectricity."]}, "run_times": {"this_property": ["r²SCAN DFPT Γ-point phonons, permittivity and Born charges with their ground state (24 atoms, 36 k-points, further k-points of its own for the field's response): 53 s on 16 vCPUs (AMD EPYC)."]}}